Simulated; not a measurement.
{"formula": "EuSe", "space_group": "Fm-3m", "property": "relaxed structure and ground state", "method": {"name": "r²SCANh", "program": "our DFT code", "in_general": "The crystal is relaxed with density functional theory in our DFT code, a plane-wave PAW code, using r²SCANh, a hybrid of r²SCAN with a tenth of exact exchange, with spin. DFT starts from a learned potential's guess (PET-MAD or PET-OMat) where that lies near the starting structure, and from the starting structure too where the guess goes far. A few collinear magnetic orders are tried wherever a moment survives, and the relaxation keeps the starting symmetry unless such an order lowers it. All this is at 0 K, for perfectly ordered crystals, without zero-point energy, spin–orbit coupling, a Hubbard U or long-range dispersion forces. Here r²SCAN relaxes each crystal first and searches its magnetic orders. r²SCANh then relaxes it again on a coarser k-mesh, and its energy is corrected to the usual mesh by the change that r²SCAN shows between the two. That leaves an error of about 2 meV per atom in an insulator, and up to 20 in a metal. Where both functionals give a crystal no moments and a gap of over 0.15 eV, and r²SCAN shows that the coarser mesh displaces its structure, that is corrected in the same way.", "caveats": ["With divalent europium a hybrid's gap can depend on the code. In HSE06, on the same structures of 18 such crystals, VASP's gap was 6 to about 75% narrower than that of our DFT code, with a median of 13%. The difference was mostly about 0.2 eV, so it matters most in narrow gaps. Our DFT code is probably nearer to HSE06's own result, since its all-electron and PAW gaps agreed within 3% in three such crystals, though no independent code has confirmed that."]}, "notes": ["Eu's 4f electrons are in the valence. Functionals often place such levels poorly, and we haven't tested r²SCANh on them."], "caution": "Some of these results are doubtful; see the notes after them.", "structure": {"cell": {"a": 6.177}, "sites": [["Eu", "4a", 0, 0, 0], ["Se", "4b", 0.5, 0.5, 0.5]], "relaxed_in": "r²SCANh", "starting_structure": "a measured one from the Crystallography Open Database", "before_relaxation": {"space_group": "Fm-3m", "cell": {"a": 6.191}, "sites": [["Eu", "4a", 0, 0, 0], ["Se", "4b", 0.5, 0.5, 0.5]]}}, "values": {"volume_Å3_per_atom": 29.45, "density_g_per_cm3": 6.51, "formation_energy_eV_per_atom": -2.377, "band_gap_eV": 0.3, "least_direct_gap_eV": 0.51, "magnetic_order": "ferromagnetic", "net_spin_moment_μB_per_formula_unit": 7.0, "largest_atomic_spin_moment_μB": 6.9}, "measured": ["Measured at an unlisted temperature: a = 6.191 Å (Wyckoff, Crystal Structures, volume 1, 1963; COD 9008634). The relaxed volume is 0.7% smaller."], "notes_on_the_results": {"notes": ["Relaxed EuSe: space group Fm-3m, 2 atoms in the primitive cell, 29.45 Å³ per atom, 6.51 g/cm³", "Neighbours: Eu has 6 Se at 3.09 Å [EuSe₆ octahedron]. Se has 6 Eu at 3.09 Å.", "Formation energy: −2.377 eV per atom, from distorted bcc Eu (space group Cmme, antiferromagnetic in the lowest state that our search found in r²SCANh) and trigonal Se (space group P3_121).", "Magnetism: ferromagnetic, with a net moment of 7.00 μB per formula unit (μ₀M = 1.385 T). The pairs that Se bridges at over 140° are Eu–Se–Eu at 6.18 Å (180°). The moments within atomic spheres, whose radii are about 0.4 of each atom's shortest bond and so grow with it, are Eu 6.90, Se −0.07 μB. r²SCAN searched the magnetic orders from five collinear starts, and its best with opposed spins was then relaxed in r²SCANh too. In r²SCANh that lies 4.8 meV per Eu above parallel spins. In r²SCAN itself, the best order with opposed spins lies 20 meV per Eu above parallel spins.", "r²SCANh began from r²SCAN's result, and ran on a coarser k-mesh. r²SCAN makes this crystal a metal, unlike r²SCANh, so it can't correct the energy for that mesh, which may leave it off by a few meV per atom.", "r²SCAN had relaxed the crystal to 28.69 Å³ per atom.", "Band gap (r²SCANh): 0.30 eV, indirect, from Γ to X. Both edges belong to the majority spin. The least direct gap within one spin is 0.51 eV, at X. On this structure r²SCAN has no gap."]}, "run_times": {"this_calculation": ["Our DFT code, r²SCAN single point, 9 runs (spin-polarised): from 3 s (2 atoms, 6×6×6 k-mesh) to 50 s (8 atoms, 256 k-points, light settings) on 4 vCPUs (Intel Xeon), summing to 3.1 min.", "Our DFT code, r²SCAN single point, 2 runs (spin-polarised): 17 s (4 atoms, 2,048 k-points) and 32 s (8 atoms, 1,024 k-points) on 16 vCPUs (Intel Xeon).", "Our DFT code, r²SCAN relaxation, 3 runs (2 atoms, spin-polarised): from 27 s (12×12×12 k-mesh, 4 steps) to 38 s (15×15×15 k-mesh, 3 steps) on 4 vCPUs (Intel Xeon), summing to 96 s.", "Our DFT code, r²SCAN relaxation (4 atoms, 2,048 k-points, spin-polarised, 4 steps): 49 s on 16 vCPUs (Intel Xeon).", "Our DFT code, r²SCAN+U single point, 10 runs (spin-polarised): from 2 s (2 atoms, 6×6×6 k-mesh, light settings) to 19 s (8 atoms, 64 k-points, light settings) on 4 vCPUs (Intel Xeon), summing to 78 s.", "Our DFT code, r²SCANh single point, 6 runs (spin-polarised): from 7 s (2 atoms, 6×6×6 k-mesh) to 6.7 min (4 atoms, 500 k-points) on 16 vCPUs, summing to 13 min.", "Our DFT code, PBEsol+U single point, 5 runs (spin-polarised): from 1 s to 3 s (both of those: 2 atoms, 4×4×4 k-mesh) on 4 vCPUs (Intel Xeon), summing to 9 s.", "Our DFT code, PBEsol+U search for the lowest filling of the orbitals, 2 runs (2 atoms, 4×4×4 k-mesh, spin-polarised, light settings): 2 to 4 s each on 4 vCPUs (Intel Xeon).", "Our DFT code, r²SCANh relaxation, 2 runs (spin-polarised, 4 steps): 3.6 min (2 atoms, 10×10×10 k-mesh) and 9.4 min (4 atoms, 500 k-points) on 16 vCPUs (Intel Xeon).", "Our DFT code, r²SCAN single point with band energies, 4 runs (2 atoms, 15×15×15 k-mesh, spin-polarised): from 13 s (bands at 10 k-points) to 21 s (bands at 376 k-points) on 4 vCPUs (Intel Xeon), summing to 66 s.", "Our DFT code, r²SCANh single point with band energies, 3 runs (2 atoms, 6×6×6 k-mesh, bands at 3 k-points, spin-polarised): 17 to 20 s each on 16 vCPUs (Intel Xeon), summing to 54 s.", "Together these used 8.0 vCPU-hours."]}}